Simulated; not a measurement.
{"formula": "NaVSi2O6", "space_group": "C2/c", "property": "the elastic constants, and the bulk, shear and Young's moduli", "method": {"name": "small strains, starting from the crystal as relaxed in PBE+U (U = 2.4 eV on V)", "program": "our DFT code", "run_in": "PBE+U", "as_run": ["Our DFT code strained the relaxed crystal, in PBE+U."], "in_general": "The cell is strained slightly along each independent direction, its atoms are relaxed, and the elastic constants are read from the stresses, in the ground state's own method and magnetic order. The moduli are Hill's means for a dense polycrystal at 0 K. They say how a perfect crystal gives at first, and nothing of when it yields or breaks. Our DFT code, VASP or ABINIT gives the forces and stresses, and our own scripts fit the constants to them. Outside our DFT code they also relax the atoms, and they correct VASP's stress for its cutoff."}, "notes": ["Our DFT code strained the relaxed crystal, in PBE+U."], "structure": {"cell": {"a": 9.782, "b": 8.825, "c": 5.369, "beta": 106.85}, "sites": [["Na", "4e", 0, 0.1998, 0.25], ["V", "4e", 0, 0.5949, 0.25], ["Si", "8f", 0.2087, 0.0905, 0.7597], ["O", "8f", 0.116, 0.4197, 0.1471], ["O", "8f", 0.1369, 0.2558, 0.6934], ["O", "8f", 0.1485, 0.0082, 0.9848]], "relaxed_in": "PBE+U (U = 2.4 eV on V)", "starting_structure": "a measured one from the Crystallography Open Database"}, "values": {"bulk_modulus_in_GPa": 113, "shear_modulus_in_GPa": 67, "Young's_modulus_in_GPa": 168}, "notes_on_the_results": {"notes": ["Elastic constants in GPa (atoms relaxed under strains of about 1%, x along a and y in the plane of a and b): C₁₁ = 201, C₁₂ = 84.1, C₁₃ = 48.7, C₂₂ = 190, C₂₃ = 58.5, C₃₃ = 258, C₄₄ = 62.3, C₅₅ = 47.1, C₆₆ = 88.0, C₁₅ = 11.9, C₂₅ = 12.7, C₃₅ = 12.1, C₄₆ = −3.4.", "A polycrystal, by Hill's mean: bulk modulus 113 GPa, shear modulus 67.2 GPa, Young's modulus 168 GPa, Poisson's ratio 0.25."]}, "run_times": {"this_calculation": ["Our DFT code, PBE+U relaxation in a fixed cell for the elastic constants, 9 runs (20 atoms, 90 k-points, spin-polarised): from 10 s (1 step) to 77 s (6 steps) on 16 vCPUs (AMD EPYC), summing to 6.8 min."]}}